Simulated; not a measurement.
{"formula": "Tl6TeO12", "space_group": "R-3", "property": "electronic permittivity and Born charges", "method": {"name": "HSE06 perturbation theory, with the ions held, on the structure from r²SCAN", "program": "dft", "known_error": "In our tests of HSE06 on 19 crystals without moments, the electronic permittivity was typically 2% from the measured one, and at worst 35% too low."}, "notes": ["The structure's stability wasn't tested in HSE06.", "The values leave out spin–orbit coupling."], "caution": "Some of these results are doubtful; see the notes after them.", "values": {"electronic_permittivity": null, "refractive_index": null, "principal_refractive_indices": null, "birefringence": null, "reflectance_below_the_gap": null, "electronic_polarisability_Å3_per_formula_unit": null, "electronic_permittivity_tensor": null, "born_charges_e": null}, "structure": {"cell": {"a": 9.711, "c": 9.519}, "sites": [["Tl", "18f", 0.0445, 0.2581, 0.6509], ["Te", "3a", 0, 0, 0], ["O", "18f", 0.0226, 0.2244, 0.399], ["O", "18f", 0.0387, 0.1833, 0.8885]], "relaxed_in": "r²SCAN", "starting_structure": "a measured one from the Crystallography Open Database"}, "ground_state": {"method": "r²SCAN", "program": "dft", "energy_above_hull_meV_per_atom": 0, "magnetic_order": "none"}, "notes_on_the_results": {"notes": ["The numbers that follow are only as calculated, and are too unsure to count as results. The response to a field didn't converge with the k-points of our usual mesh, and no finer one was run.", "Electronic permittivity ε∞, with the ions held: 5.50 in the plane of a and b and 5.21 along c, with a mean of 5.40. Well below the gap and above the vibrations, the mean gives a refractive index of 2.324, and the birefringence is 0.062, with the lower index for a field along c.", "Born charges in e, as means over directions: Tl +3.73, Te +5.44 (principal values +4.38, +5.97 and +5.97), O1 −2.31 (principal values −2.73, −2.21 and −1.99), O2 −2.32 (principal values −3.16, −2.01 and −1.80).", "Where the gap without exact exchange is narrow or closed, as it is here, HSE06's electronic permittivity can be far off.", "The remaining notes are on the crystal's structure and ground state.", "In r²SCAN, a gap as narrow as this crystal's is often half the real one, or less."]}, "run_times": {"this_property": ["HSE06 single point (19 atoms, 54 k-points): 26 s on 16 vCPUs (Intel Xeon).", "HSE06 DFPT permittivity and Born charges with their ground state (19 atoms, 54 k-points): 17 min on 32 vCPUs (Intel Xeon).", "Together these used 9.3 vCPU-hours."]}}